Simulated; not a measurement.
{"formula": "FeTe2", "space_group": "Pnnm", "property": "the gap, split-off energies, and Rashba and valley splittings of an insulator", "method": {"name": "a study of the band edges with spin–orbit coupling, starting from the crystal as relaxed in r²SCAN", "program": "dft", "settings": {"functional": "r2SCAN"}, "run_in": "r²SCAN with spin–orbit coupling", "as_run": ["The DFT code calculated the crystal again in r²SCAN with spin–orbit coupling, self-consistently and with no atom moved."], "in_general": "The DFT code finds the band edges self-consistently with spin–orbit coupling, on the ground state's structure. A Rashba or other linear coefficient is half the slope at which the spins' branches part, from where time reversal joins them. In r²SCAN, split-off energies lie typically 5% under the measurements in Carrier and Wei (arXiv:cond-mat/0403409). One giant Rashba splitting matches Sakano's photoemission (arXiv:1205.3005). The gaps are too narrow. The DFT code gives the levels and spins. Our own scripts take their differences and slopes, and take the crystal field out of a split-off energy by Hopfield's model."}, "notes": ["The DFT code calculated the crystal again in r²SCAN with spin–orbit coupling, self-consistently and with no atom moved.", "The crystal has an inversion, which with time reversal keeps every level twofold, so no band's spins are split."], "values": {"band_gap_with_spin–orbit_coupling_in_r²SCAN_in_eV": 0.4, "split-off_energy_of_the_valence_edge_in_r²SCAN_in_eV": null, "spin_splitting_at_the_valence_edge_in_r²SCAN_in_meV": 0, "linear_coefficient_of_the_valence_edge's_spin_splitting_in_r²SCAN_in_eV_Å": 0, "share_of_Rashba's_pattern_in_the_valence_edge's_spins_in_r²SCAN_in_%": 0, "share_of_the_valence_edge's_spins_on_one_axis_in_r²SCAN_in_%": null, "overall_share_of_the_valence_edge's_spins_on_one_axis_in_r²SCAN_in_%": null, "split-off_energy_of_the_conduction_edge_in_r²SCAN_in_eV": null, "spin_splitting_at_the_conduction_edge_in_r²SCAN_in_meV": 0, "linear_coefficient_of_the_conduction_edge's_spin_splitting_in_r²SCAN_in_eV_Å": 0, "share_of_Rashba's_pattern_in_the_conduction_edge's_spins_in_r²SCAN_in_%": 0, "share_of_the_conduction_edge's_spins_on_one_axis_in_r²SCAN_in_%": null, "overall_share_of_the_conduction_edge's_spins_on_one_axis_in_r²SCAN_in_%": null, "valley_splitting_of_the_valence_edge_in_r²SCAN_in_meV": 0}, "structure": {"cell": {"a": 5.246, "b": 6.246, "c": 3.88}, "sites": [["Fe", "2a", 0, 0, 0], ["Te", "4g", 0.2241, 0.363, 0]], "relaxed_in": "r²SCAN", "starting_structure": "a calculated one from the Materials Project"}, "notes_on_the_results": {"notes": ["Band gap with the coupling: 0.40 eV, indirect, from a point near k = (0.31, 0, 0) to the zone-boundary point k = (0, 0.5, 0.5), against 0.43 eV without it. Here k is in the reciprocal axes of the conventional cell.", "Without the coupling, neither edge is a threefold level that lies clear of the other bands, so no split-off energy is given."]}, "run_times": {"this_calculation": ["r²SCAN+SOC single point with band energies (6 atoms, 120 k-points, with a search for the band edges over many further k-points): 9 s on 16 vCPUs (Intel Xeon)."]}}